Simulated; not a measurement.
{"stack_from_the_bottom_up": "NbSi2(0001) | 7 atomic planes of Ta-terminated rock-salt TaN(111) | NbSi2(0001)", "subject": "The electrical resistance and the adhesion of a thin crystalline layer between two conductors, as at the floor of a via in a chip's wiring.", "series": ["Conductors on both sides of 7 atomic planes of Ta-terminated rock-salt TaN(111) (what changes is the conductor, and with it the match of the lattices)", "Liners between two crystals of NbSi2(0001) (what changes is the liner, which is one sheet, a film of about 1 nm, or a few such films)"], "method": {"structure": "Plane-wave PAW r²SCAN in our DFT code, at 0 K, with a smooth cutoff centred on 510 eV and no spin–orbit coupling. The slab has 139 atoms and 59 Å², with vacuum beyond it and a dipole correction. Its crystals share one plane lattice, at which each bulk was relaxed along the normal. Each lead's outer planes keep that bulk's spacing, and the upper ones move as one block. The rest was relaxed with 12 k-points in the plane and 0.2 eV of Gaussian smearing, without spin.", "search": "The learned potentials PET-MAD-XS and PET-MAD proposed forms, in 360 relaxations and short anneals. Those varied each crystal's translation and twin, and the number of each lead's atoms at its face (by whole formula units), which come from or go to its bulk. 2 of 2 independent searches ended within 0.01 J/m² of PET-MAD's lowest. r²SCAN relaxed 3 forms, and the lowest that kept both leads' crystals whole is given. The faces, their terminations and orientation, and the repeat were chosen, and not searched. The interfaces were kept sharp, so mixing and reaction weren't tried. A separate search, which let N move, follows the structure.", "resistance": "Landauer transmission at zero bias between two semi-infinite perfect crystals, from plane-wave PAW DFT in our DFT code, in r²SCAN, PBEsol and LAK (the meta-GGA of Lebeda, Aschebrock and Kümmel), all on one structure. The junction's potential comes from a slab of 301 atoms, with about 15 Å or more of each crystal, k-points that span 38 Å or more, a Gaussian smearing of 0.1 eV and no search for lower electronic states. Each crystal's potential comes from a bulk run of its own. The plane waves fade out smoothly around 510 eV in r²SCAN, 480 eV in PBEsol and 570 eV in LAK. The conductance per area, G, is averaged over the electrons' energies at 300 K, with the atoms at rest, and is summed over 626 inequivalent k-points in r²SCAN, which the program refined. With G₁ and G₂ the perfect crystals' ballistic conductances, the specific resistance is 1/G − (1/G₁ + 1/G₂)/2, a formula that takes the arriving electrons' directions to be randomised. 1 fΩ m² is 10⁻¹⁵ Ω m².", "adhesion": "The work of adhesion parts two materials. A bare lead is left with a perfect, pure face, for which any atoms come from or go to its bulk, and a film stays on its other side. Each half keeps the stack's plane lattice, and was shaken and relaxed by r²SCAN, with no search for reconstructions. The energies are single points with 28 k-points and 0.15 eV of smearing, extrapolated to none, each with a search for lower electronic states, which tries other magnetic orders in r²SCAN only. PBEsol and RPBE use r²SCAN's structures, scaled evenly to their own mean volume of the two leads."}, "checks_and_errors": {"resistance": "This method missed its lab check. On sharp joins of 27 pairs of elemental metals, the main method differed from the resistances measured in cold, mostly sputtered multilayers by a factor of 1.8 on average, with 16 too high, and several off by over threefold. A magnet counted by a quarter of the sum of its two spins' resistances. Without the 4 pairs that mix most in those samples the mean factor was 1.6. Where two pairs' measurements differ by over 75%, it ordered them rightly 83% of the time. Through a layer of h-BN it was many orders of magnitude under the one measurement, whose transferred sheet may not have been in clean contact. We found no usable measurement for a conducting liner, a residue or a compound's join. As a second code, SIESTA with TBtrans repeated 88 of our smaller junctions in PBEsol, on the same structures and by the same formula. Of those, 53 had a liner or residue, and 81 were drawn at random. It gave no result on 2 more. It hadn't finished 2 more. Our DFT code's whole resistance differed from SIESTA's by a median 1.9%, and by at most 17%.", "adhesion": "Works of adhesion missed our lab check, on 12 similar pairs, nearly all with Cu. Clean cells at 0 K differed from the measurements, most of which were made hot, by 99% of their size on average (10 too high).", "our_tests_of_these_stacks": "In 12 stacks, longer leads with refined k-points moved the resistance by under 4%, but by 9% through graphene. In eight, denser k-points moved the work by under 1%. Relaxing 4 Å more of each lead moved the work by up to 3%, and the resistance by up to 4% in six joins and by 5, 9 and 21% through three crystalline films. In 11 such stacks drawn at random, a search of twice the effort from another seed found a form over 0.01 J/m² lower once, by 0.08 J/m². The match matters more: Mo(001) | TiN(001) | Mo(001) had about three times the resistance and twice the adhesion with Mo[100] along TiN[110], atom for atom, as with their cube axes aligned, at 8:9 cells. ", "limits": "The film has no vacancies or grain boundaries, and its atoms are at rest, so it lacks a real film's own resistivity, and its resistance needn't rise with its thickness. A real liner is often amorphous, off its formula or oxidised. A small repeat has no widely spaced misfit dislocations, and fixes the crystals' orientation and strain. The given work keeps TaN's Ta face ideal, both in the stack and bare, though the bare face is only a local minimum. "}, "layers_in_r²SCAN": {"lower NbSi2": {"crystal": "C40", "surface_cells": 3, "principal_strains_in_the_plane_percent": [-0.3, -0.3], "strain_along_the_normal_percent": 0.1}, "TaN": {"crystal": "rock salt", "surface_cells": 7, "principal_strains_in_the_plane_percent": [0.6, 0.6], "height_from_its_lowest_atom_to_its_highest_A": 7.83, "mean_and_largest_distance_of_an_atom_from_its_crystal's_site_A": [0.16, 0.3], "least_angle_between_its_closest_rows_of_metal_or_Si_atoms_and_those_of_the_crystal_below_deg": 17}, "upper NbSi2": {"crystal": "C40", "surface_cells": 3, "principal_strains_in_the_plane_percent": [-0.3, -0.3], "strain_along_the_normal_percent": 0.1, "least_angle_between_its_closest_rows_of_metal_or_Si_atoms_and_those_of_the_crystal_below_deg": 17}, "atoms_added_to_the_lower_and_the_upper_lead's_perfect_face": [0, 0]}, "resistance": {"by_method": {"r²SCAN": {"specific_resistance_fOhm_m2": 4.57, "conductance_per_fOhm_m2": 0.1346, "perfect_crystal's_ballistic_conductance_per_fOhm_m2": 0.35, "percent_of_channels_reflected": 61.5, "program's_estimate_of_the_k_sum's_error_in_the_conductance_percent": 1.0}, "PBEsol": {"specific_resistance_fOhm_m2": 4.42, "conductance_per_fOhm_m2": 0.139, "perfect_crystal's_ballistic_conductance_per_fOhm_m2": 0.361, "percent_of_channels_reflected": 61.5, "program's_estimate_of_the_k_sum's_error_in_the_conductance_percent": 1.0}, "LAK": {"specific_resistance_fOhm_m2": 4.6, "conductance_per_fOhm_m2": 0.1331, "perfect_crystal's_ballistic_conductance_per_fOhm_m2": 0.343, "percent_of_channels_reflected": 61.2, "program's_estimate_of_the_k_sum's_error_in_the_conductance_percent": 1.0}}, "range_across_methods_as_percent_of_their_mean": 3.9, "what_it_adds_to_a_via_of_10_by_10_nm_in_r²SCAN_ohm": 45.7}, "adhesion": {"lower NbSi2 | TaN": {"work_of_adhesion_J_m2": {"r²SCAN": 4.63, "PBEsol": 4.86, "RPBE": 4.07}, "work_functions_of_the_parted_faces_in_r²SCAN_eV": {"lower half": 4.03, "upper half": 4.89}}, "TaN | upper NbSi2": {"work_of_adhesion_J_m2": {"r²SCAN": 4.62, "PBEsol": 4.84, "RPBE": 4.05}, "work_functions_of_the_parted_faces_in_r²SCAN_eV": {"lower half": 4.89, "upper half": 4.02}}}, "with_copper_for_comparison": {"Cu(111) | 7 atomic planes of Ta-terminated rock-salt TaN(111) | Cu(111)": {"specific_resistance_fOhm_m2": {"r²SCAN": 2.15, "PBEsol": 2.08, "LAK": 2.22}, "least_work_of_adhesion_J_m2": {"r²SCAN": 4.02, "PBEsol": 4.27, "RPBE": 3.26}, "notes": ["These values are for the TaN's ideal Ta face. The lowest form that we found with N moved out from beneath such a face (2 N at the lower face and 2 N at the upper face, where each plane has 9 sites) is 0.63 J/m² lower in r²SCAN (8% of the two interfaces' summed works). Its resistance in fΩ m² is 3.26 in r²SCAN, 3.02 in PBEsol and 3.39 in LAK. Parting that form where it has such N takes 3.08 and 3.06 J/m² in r²SCAN, counted to bare TaN that keeps the moved N, and not to the ideal bare face, which mostly lies higher. That form also has the other twin and another number of atoms at a conductor's face."]}}, "bonds_and_charges_in_r²SCAN": {"lower NbSi2 | TaN": {"spacing_of_the_two_first_layers_A": 2.3, "their_ranges_of_heights_A": [0.47, 0.21], "pairs_of_the_two_materials": {"Si-N": {"shortest_A": 3.56}, "Si-Ta": {"shortest_A": 2.47, "within_3.07_A": {"per_nm2": 21.9, "mean_A": 2.74}}, "Nb-N": {"shortest_A": 3.74}, "Nb-Ta": {"shortest_A": 2.69, "within_3.48_A": {"per_nm2": 11.8, "mean_A": 2.99}}}, "atoms_at_the_interface": {"lower NbSi2": {"Si": {"atoms": 6, "mean_bader_charge_e": -0.65, "mean_hirshfeld_moment_muB": 0.0}, "Nb": {"atoms": 3, "mean_bader_charge_e": 0.71, "mean_hirshfeld_moment_muB": 0.0}}, "TaN": {"Ta": {"atoms": 7, "mean_bader_charge_e": 1.13, "mean_hirshfeld_moment_muB": 0.0}}}}, "TaN | upper NbSi2": {"spacing_of_the_two_first_layers_A": 2.3, "their_ranges_of_heights_A": [0.22, 0.46], "pairs_of_the_two_materials": {"N-Si": {"shortest_A": 3.43}, "N-Nb": {"shortest_A": 3.77}, "Ta-Si": {"shortest_A": 2.48, "within_3.07_A": {"per_nm2": 21.9, "mean_A": 2.75}}, "Ta-Nb": {"shortest_A": 2.68, "within_3.48_A": {"per_nm2": 13.5, "mean_A": 3.05}}}, "atoms_at_the_interface": {"TaN": {"Ta": {"atoms": 7, "mean_bader_charge_e": 1.13, "mean_hirshfeld_moment_muB": 0.0}}, "upper NbSi2": {"Nb": {"atoms": 3, "mean_bader_charge_e": 0.7, "mean_hirshfeld_moment_muB": 0.0}, "Si": {"atoms": 6, "mean_bader_charge_e": -0.65, "mean_hirshfeld_moment_muB": 0.0}}}}, "the leads' deeper relaxed planes": {"lower NbSi2": {"Si": {"atoms": 12, "mean_bader_charge_e": -0.44, "mean_hirshfeld_moment_muB": 0.0}, "Nb": {"atoms": 6, "mean_bader_charge_e": 0.9, "mean_hirshfeld_moment_muB": 0.0}}, "upper NbSi2": {"Nb": {"atoms": 6, "mean_bader_charge_e": 0.9, "mean_hirshfeld_moment_muB": 0.0}, "Si": {"atoms": 12, "mean_bader_charge_e": -0.44, "mean_hirshfeld_moment_muB": 0.0}}}, "net_bader_charge_e_per_nm2": {"lower NbSi2": -2.9, "TaN": 5.7, "upper NbSi2": -2.8}}, "notes": ["These values are for the TaN's ideal Ta face. The lowest form that we found with N moved out from beneath such a face (1 N at the lower face and 1 N at the upper face, where each plane has 7 sites) is 0.32 J/m² lower in r²SCAN (3% of the two interfaces' summed works). Its resistance in fΩ m² is 5.88 in r²SCAN, 5.61 in PBEsol and 5.85 in LAK. Parting that form where it has such N takes 4.06 and 4.07 J/m² in r²SCAN, counted to bare TaN that keeps the moved N, and not to the ideal bare face, which mostly lies higher.", "r²SCAN found moments of up to 0.3 μB in the stack, 0.3 μB in the lower half of cut 1, 0.3 μB in the upper half of cut 1 and 0.3 μB in the upper half of cut 2, counting the slab's far faces. The other methods' single points lost them, so those moments may be an artefact of r²SCAN."], "structure": {"about": "The relaxed slab. Its first 18 atoms and its next 18 are perfect crystal, which the lower and the upper lead continue.", "cell_A": [[8.2779, 0.0, 0.0], [-4.1389, 7.1688, 0.0], [0.0, 0.0, 43.0]], "atoms_A": [["Si", 0.756, 3.584, 8.697], ["Si", 4.895, 1.195, 8.697], ["Si", -3.383, 5.974, 8.697], ["Si", 7.522, 1.195, 8.697], ["Si", -0.756, 5.974, 8.697], ["Si", 3.383, 3.584, 8.697], ["Nb", -2.069, 3.584, 8.697], ["Nb", 2.069, 1.195, 8.697], ["Nb", 2.069, 5.974, 8.697], ["Si", -2.726, 7.111, 6.5], ["Si", 1.413, 4.722, 6.5], ["Si", 5.552, 2.332, 6.5], ["Si", -1.413, 4.837, 6.5], ["Si", 2.726, 2.447, 6.5], ["Si", 6.865, 0.057, 6.5], ["Nb", 0.0, 2.39, 6.5], ["Nb", 4.139, 0.0, 6.5], ["Nb", 4.139, 4.779, 6.5], ["Nb", 3.818, 7.136, 34.13], ["Nb", -0.321, 4.747, 34.13], ["Nb", 3.818, 2.357, 34.13], ["Si", 1.092, 2.414, 34.13], ["Si", 5.231, 0.025, 34.13], ["Si", 5.231, 4.804, 34.13], ["Si", 6.544, 2.3, 34.13], ["Si", -1.734, 7.079, 34.13], ["Si", 2.405, 4.689, 34.13], ["Nb", -0.321, 2.357, 36.326], ["Nb", -0.321, 7.136, 36.326], ["Nb", 3.818, 4.747, 36.326], ["Si", -1.734, 4.804, 36.326], ["Si", 2.405, 2.414, 36.326], ["Si", 6.544, 0.025, 36.326], ["Si", -3.047, 7.079, 36.326], ["Si", 1.092, 4.689, 36.326], ["Si", 5.231, 2.3, 36.326], ["Si", 0.748, 3.718, 15.463], ["Si", 4.645, 1.232, 15.353], ["Si", -3.36, 5.846, 15.341], ["Si", -0.684, 1.181, 15.454], ["Si", -0.71, 5.925, 15.026], ["Si", 3.475, 3.584, 15.499], ["Nb", -1.97, 3.558, 15.27], ["Nb", 1.982, 1.139, 15.242], ["Nb", 2.044, 6.042, 15.266], ["Si", -2.724, 7.082, 13.079], ["Si", 1.436, 4.741, 13.084], ["Si", 5.558, 2.318, 13.118], ["Si", -1.45, 4.789, 13.02], ["Si", 2.701, 2.468, 13.117], ["Si", 6.867, 0.056, 13.093], ["Nb", 0.004, 2.383, 13.144], ["Nb", 4.148, 0.026, 13.03], ["Nb", 4.131, 4.766, 13.116], ["Si", 6.879, 2.344, 10.908], ["Si", -1.42, 7.114, 10.876], ["Si", 2.737, 4.727, 10.893], ["Si", 1.399, 2.436, 10.909], ["Si", 5.561, 0.058, 10.873], ["Si", -2.753, 4.831, 10.875], ["Nb", -0.002, 0.0, 10.892], ["Nb", 0.005, 4.781, 10.887], ["Nb", 4.138, 2.389, 10.9], ["Ta", 2.258, 4.765, 17.676], ["Ta", -0.652, 5.759, 17.494], ["Ta", -3.765, 6.941, 17.576], ["Ta", 5.869, 0.823, 17.556], ["Ta", 2.981, 1.777, 17.66], ["Ta", -0.036, 2.716, 17.706], ["Ta", 5.162, 3.899, 17.693], ["N", 2.834, 6.443, 18.915], ["N", 4.038, 0.309, 18.739], ["N", 1.246, 1.289, 18.909], ["N", 6.354, 2.541, 18.915], ["N", 3.514, 3.426, 19.061], ["N", 0.428, 4.615, 18.93], ["N", -2.46, 5.613, 18.809], ["Ta", 4.139, 5.179, 20.281], ["Ta", 1.053, 6.386, 20.185], ["Ta", -1.755, 7.113, 20.207], ["Ta", 7.587, 1.078, 20.034], ["Ta", 4.695, 1.92, 20.213], ["Ta", 1.624, 3.137, 19.943], ["Ta", -1.374, 4.278, 20.197], ["N", -3.584, 7.087, 21.415], ["N", 6.099, 0.74, 21.53], ["N", 2.803, 1.811, 21.384], ["N", -0.093, 2.809, 21.371], ["N", 5.252, 3.598, 21.467], ["N", 2.21, 4.811, 21.215], ["N", -0.548, 5.749, 21.536], ["Ta", -2.463, 5.495, 22.549], ["Ta", 2.998, 6.321, 22.663], ["Ta", 4.158, 0.426, 22.518], ["Ta", 1.138, 1.56, 22.792], ["Ta", 6.53, 2.431, 22.831], ["Ta", 3.422, 3.565, 22.651], ["Ta", 0.733, 4.411, 22.737], ["N", 2.367, 0.044, 23.742], ["N", 7.689, 0.878, 23.923], ["N", 4.615, 2.122, 23.898], ["N", 1.911, 3.208, 24.162], ["N", -1.172, 4.261, 23.868], ["N", 4.172, 5.066, 24.031], ["N", 1.21, 6.238, 23.902], ["Ta", -0.558, 5.908, 25.107], ["Ta", -3.483, 6.804, 25.166], ["Ta", 5.907, 0.849, 25.235], ["Ta", 2.892, 1.669, 25.181], ["Ta", -0.02, 2.727, 25.12], ["Ta", 5.417, 3.788, 25.253], ["Ta", 2.345, 4.942, 25.329], ["Nb", 7.851, 0.017, 27.588], ["Nb", -0.312, 4.674, 27.534], ["Nb", 3.869, 2.454, 27.579], ["Si", 1.192, 2.362, 27.413], ["Si", 0.957, 6.991, 27.4], ["Si", 5.159, 4.924, 27.5], ["Si", 6.572, 2.406, 27.372], ["Si", -1.692, 7.14, 27.339], ["Si", 2.366, 4.748, 27.797], ["Nb", -0.311, 2.331, 29.692], ["Nb", -0.331, 7.144, 29.698], ["Nb", 3.843, 4.757, 29.791], ["Si", -1.738, 4.821, 29.712], ["Si", 2.428, 2.425, 29.751], ["Si", 6.541, 0.021, 29.764], ["Si", -3.046, 7.079, 29.725], ["Si", 1.027, 4.661, 29.804], ["Si", 5.243, 2.294, 29.726], ["Nb", 5.886, 3.552, 31.929], ["Nb", 1.754, 1.164, 31.933], ["Nb", 1.741, 5.941, 31.94], ["Si", 7.213, 1.168, 31.925], ["Si", -1.065, 5.944, 31.924], ["Si", 3.062, 3.552, 31.952], ["Si", 0.41, 3.523, 31.946], ["Si", 4.562, 1.159, 31.919], ["Si", 4.58, 5.957, 31.954]]}, "forms_with_N_moved_into_an_interface": {"method": "A separate search moved N from the plane just beneath either Ta face into the interface, and left vacancies. An N counts as moved if it ends beyond the outer Ta plane's mean height. In 270 relaxations, the learned potentials PET-MAD-XS and PET-MAD varied how many moved, their places and the crystals' translation. r²SCAN relaxed their lowest form for 3 counts of moved N. The share between the two faces is the potentials' choice, and an energy covers both. N wasn't taken from deeper planes or dissolved in a neighbour, so a lower form may well exist, and no barrier was calculated. The single points, transmissions and partings are made as for the given form, and the last two only where this one is lower.", "r²SCAN_energy_over_the_lowest_ideal_form_on_the_relaxations'_k_points_J_m2": {"1 N at the lower face and 0 at the upper": -0.17, "1 N at the lower face and 1 at the upper": -0.31, "2 N at the lower face and 1 at the upper": -0.21}, "the_lowest": {"form": "At lower NbSi2 | TaN, 1 N, for a plane's 7, lies 1.0 Å beyond the mean height of the TaN's outer Ta plane, and 1.9 Å from the nearest atom (Si) of the other material. At TaN | upper NbSi2, 1 N, for a plane's 7, lies 1.0 Å beyond the mean height of the TaN's outer Ta plane, and 1.9 Å from the nearest atom (Si) of the other material.", "single_point_energy_over_the_given_form_J_m2": {"r²SCAN": -0.32, "PBEsol": -0.27, "RPBE": -0.31}, "specific_resistance_fOhm_m2": {"r²SCAN": 5.88, "PBEsol": 5.61, "LAK": 5.85}, "work_of_adhesion_with_the_moved_N_left_on_the_TaN_J_m2": {"lower NbSi2 | TaN": {"r²SCAN": 4.06, "PBEsol": 4.31, "RPBE": 3.48}, "TaN | upper NbSi2": {"r²SCAN": 4.07, "PBEsol": 4.34, "RPBE": 3.51}}, "notes": ["Its work is counted to a bare face that keeps that N, whereas the given form's is counted to the ideal one. So it can be the smaller though this stack is lower, and a cut that takes the N from the TaN wasn't tried.", "The TaN's distortion and the other material's face can change too, so the changes in energy and resistance needn't be the moved N's alone.", "r²SCAN gives this form or the given one moments, in separate searches, so part of their difference may be one of magnetic state."], "structure": {"about": "The relaxed slab. Its first 18 atoms and its next 18 are perfect crystal, which the lower and the upper lead continue.", "cell_A": [[8.2779, 0.0, 0.0], [-4.1389, 7.1688, 0.0], [0.0, 0.0, 43.0]], "atoms_A": [["Si", 0.756, 3.584, 8.697], ["Si", 4.895, 1.195, 8.697], ["Si", -3.383, 5.974, 8.697], ["Si", 7.522, 1.195, 8.697], ["Si", -0.756, 5.974, 8.697], ["Si", 3.383, 3.584, 8.697], ["Nb", -2.069, 3.584, 8.697], ["Nb", 2.069, 1.195, 8.697], ["Nb", 2.069, 5.974, 8.697], ["Si", -2.726, 7.111, 6.5], ["Si", 1.413, 4.722, 6.5], ["Si", 5.552, 2.332, 6.5], ["Si", -1.413, 4.837, 6.5], ["Si", 2.726, 2.447, 6.5], ["Si", 6.865, 0.057, 6.5], ["Nb", 0.0, 2.39, 6.5], ["Nb", 4.139, 0.0, 6.5], ["Nb", 4.139, 4.779, 6.5], ["Nb", 3.351, 7.157, 34.209], ["Nb", -0.788, 4.767, 34.209], ["Nb", 3.351, 2.378, 34.209], ["Si", 0.625, 2.435, 34.209], ["Si", 4.764, 0.045, 34.209], ["Si", 4.764, 4.825, 34.209], ["Si", 6.077, 2.32, 34.209], ["Si", -2.201, 7.099, 34.209], ["Si", 1.938, 4.71, 34.209], ["Nb", -0.788, 2.378, 36.406], ["Nb", -0.788, 7.157, 36.406], ["Nb", 3.351, 4.767, 36.406], ["Si", -2.201, 4.825, 36.406], ["Si", 1.938, 2.435, 36.406], ["Si", 6.077, 0.045, 36.406], ["Si", -3.514, 7.099, 36.406], ["Si", 0.625, 4.71, 36.406], ["Si", 4.764, 2.32, 36.406], ["Si", 0.765, 3.65, 15.442], ["Si", 4.786, 1.301, 15.171], ["Si", -3.355, 5.863, 15.448], ["Si", -0.714, 1.243, 15.489], ["Si", -0.659, 5.811, 15.048], ["Si", 3.394, 3.664, 15.537], ["Nb", -2.059, 3.565, 15.307], ["Nb", 2.065, 1.151, 15.294], ["Nb", 2.025, 6.077, 15.232], ["Si", -2.727, 7.109, 13.118], ["Si", 1.421, 4.722, 13.088], ["Si", 5.577, 2.378, 13.049], ["Si", -1.463, 4.795, 13.03], ["Si", 2.719, 2.458, 13.106], ["Si", 6.88, 0.067, 13.086], ["Nb", 0.021, 2.375, 13.141], ["Nb", 4.149, 0.007, 13.038], ["Nb", 4.116, 4.799, 13.133], ["Si", 6.891, 2.337, 10.895], ["Si", -1.426, 7.113, 10.884], ["Si", 2.737, 4.725, 10.903], ["Si", 1.407, 2.435, 10.912], ["Si", 5.561, 0.058, 10.876], ["Si", -2.761, 4.834, 10.877], ["Nb", 0.005, 0.001, 10.894], ["Nb", -0.002, 4.778, 10.892], ["Nb", 4.138, 2.387, 10.887], ["Ta", 2.046, 5.016, 17.704], ["Ta", -0.933, 6.221, 17.573], ["Ta", -3.91, 7.114, 17.603], ["Ta", 5.641, 1.028, 17.646], ["Ta", 2.671, 2.056, 17.95], ["Ta", -0.244, 2.953, 17.7], ["Ta", 4.962, 4.099, 17.724], ["N", 2.627, 6.763, 18.926], ["N", 3.752, 0.883, 16.705], ["N", 0.808, 1.636, 19.047], ["N", 6.179, 2.804, 18.933], ["N", 3.157, 3.736, 19.121], ["N", 0.239, 4.795, 18.848], ["N", -2.617, 5.755, 18.945], ["Ta", 3.847, 5.411, 20.137], ["Ta", 0.731, 6.603, 20.034], ["Ta", 2.173, 0.318, 20.087], ["Ta", 7.229, 1.344, 20.134], ["Ta", 4.409, 2.262, 20.204], ["Ta", 1.289, 3.444, 20.346], ["Ta", -1.311, 4.373, 20.247], ["N", -3.86, 7.161, 21.406], ["N", 5.705, 0.823, 21.472], ["N", 2.576, 2.086, 21.499], ["N", -0.501, 2.858, 21.554], ["N", 5.002, 4.1, 21.363], ["N", 2.058, 5.184, 21.37], ["N", -0.972, 6.127, 21.495], ["Ta", -2.85, 5.704, 22.817], ["Ta", 2.693, 6.639, 22.859], ["Ta", 3.884, 0.721, 22.613], ["Ta", 0.853, 1.722, 22.747], ["Ta", 5.918, 2.638, 22.679], ["Ta", 3.255, 3.852, 22.835], ["Ta", 0.262, 4.673, 22.564], ["N", 2.115, 0.279, 23.795], ["N", 7.226, 1.328, 23.89], ["N", 4.265, 2.301, 24.074], ["N", 1.376, 3.472, 24.026], ["N", -1.488, 4.359, 23.891], ["N", 3.916, 5.544, 26.22], ["N", 0.804, 6.404, 23.924], ["Ta", -0.96, 6.121, 25.165], ["Ta", -3.862, 7.093, 25.008], ["Ta", 5.518, 0.998, 25.323], ["Ta", 2.438, 1.95, 25.19], ["Ta", -0.444, 2.919, 25.204], ["Ta", 4.973, 4.012, 25.248], ["Ta", 2.052, 5.134, 25.33], ["Nb", 3.304, 7.139, 27.622], ["Nb", -0.805, 4.743, 27.59], ["Nb", 3.411, 2.459, 27.668], ["Si", 0.694, 2.367, 27.47], ["Si", 0.53, 6.998, 27.432], ["Si", 4.793, 4.828, 27.744], ["Si", 6.146, 2.47, 27.414], ["Si", 1.991, 0.062, 27.378], ["Si", 1.849, 4.665, 27.861], ["Nb", -0.781, 2.345, 29.777], ["Nb", 3.351, 0.009, 29.765], ["Nb", 3.365, 4.76, 29.876], ["Si", -2.159, 4.859, 29.861], ["Si", 1.944, 2.444, 29.821], ["Si", 6.083, 0.036, 29.802], ["Si", -3.511, 7.091, 29.804], ["Si", 0.562, 4.683, 29.882], ["Si", 4.779, 2.318, 29.814], ["Nb", 5.425, 3.572, 32.017], ["Nb", 1.284, 1.183, 32.018], ["Nb", 1.28, 5.967, 32.014], ["Si", 6.742, 1.184, 31.994], ["Si", -1.518, 5.989, 32.015], ["Si", 2.592, 3.566, 32.029], ["Si", -0.053, 3.539, 32.025], ["Si", 4.098, 1.178, 31.996], ["Si", 4.11, 5.976, 32.028]]}}}, "run_times": ["r²SCAN relaxation of a bulk crystal, in our DFT code (9 atoms): 15 s on 16 vCPUs (AMD EPYC 9755).", "r²SCAN relaxation of a bulk crystal, in our DFT code (2 atoms): 6 s on 8 vCPUs (AMD EPYC).", "r²SCAN relaxation of the bulk crystals on their common plane lattice, in our DFT code (9 atoms): 31 s on 16 vCPUs (AMD EPYC).", "search for the stack's forms with the learned potentials PET-MAD-XS and PET-MAD, 2 runs (139 atoms): 777 to 778 s each on 16 vCPUs (AMD EPYC).", "r²SCAN relaxation of the stack, in our DFT code, 3 runs (139 atoms): 1,377 to 1,845 s each on 16 vCPUs (AMD EPYC, Intel Xeon).", "r²SCAN single point, in our DFT code, 5 runs (94 to 139 atoms): 89 to 212 s each on one H100.", "r²SCAN relaxation of one of the parted halves, in our DFT code, 4 runs (45 to 94 atoms): 60 to 1,368 s each on 16 vCPUs (AMD EPYC, Intel Xeon).", "r²SCAN single point, in our DFT code, 3 runs (45 atoms): 1,111 to 1,837 s each on 16 vCPUs (AMD EPYC, Intel Xeon).", "PBEsol relaxation of a bulk crystal, in our DFT code (9 atoms): 28 s on 16 vCPUs (Intel Xeon).", "PBEsol single point, in our DFT code, 3 runs (45 atoms): 93 to 217 s each on 16 vCPUs (AMD EPYC, AMD EPYC 9755).", "RPBE relaxation of a bulk crystal, in our DFT code (9 atoms): 31 s on 16 vCPUs (AMD EPYC 9755).", "RPBE single point, in our DFT code, 3 runs (45 atoms): 107 to 199 s each on 16 vCPUs (AMD EPYC, Intel Xeon).", "r²SCAN single point, in our DFT code, in which at least one calculation stopped for want of memory, 4 runs: 421 to 760 s each on 16 vCPUs (AMD EPYC, Intel Xeon).", "r²SCAN single point, in our DFT code (94 atoms): 1,977 s on 32 vCPUs (AMD EPYC).", "PBEsol single point, in our DFT code (94 atoms): 534 s on 32 vCPUs (Intel Xeon).", "RPBE single point, in our DFT code (94 atoms): 387 s on 32 vCPUs (Intel Xeon).", "PBEsol single point, in our DFT code, 5 runs (94 to 139 atoms): 31 to 39 s each on one H100.", "RPBE single point, in our DFT code, 5 runs (94 to 139 atoms): 33 to 41 s each on one H100.", "PBEsol single point, in our DFT code, in which at least one calculation stopped for want of memory, 3 runs: 153 to 266 s each on 16 vCPUs (AMD EPYC, Intel Xeon).", "RPBE single point, in our DFT code, in which at least one calculation stopped for want of memory, 3 runs: 220 to 471 s each on 16 vCPUs (AMD EPYC, Intel Xeon).", "r²SCAN transmission in our DFT code, 3 runs (301 atoms): 133 to 450 s each on one H100.", "PBEsol transmission in our DFT code, 3 runs (301 atoms): 124 to 436 s each on one H100.", "LAK transmission in our DFT code, 3 runs (301 atoms): 178 to 501 s each on one H100.", "search for forms with N moved into an interface with the learned potentials PET-MAD-XS and PET-MAD (139 atoms): 579 s on 16 vCPUs (Intel Xeon).", "r²SCAN relaxation of the stack, in our DFT code, 3 runs (139 atoms): 41 to 47 s each on one H100.", "r²SCAN relaxation of one of the parted halves, in our DFT code, 3 runs (45 to 94 atoms): 13 to 36 s each on one H100."]}